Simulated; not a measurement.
{"material": "amorphous SiO₂/largely crystalline HfO₂ with an oxide layer of 50% Ba and 50% Te", "family": "dipole layers between amorphous silica and largely crystalline hafnia", "design": {"dopant": "Te", "codopant": "Ba", "share": 50}, "added_cations_1e14_per_cm2": {"Ba": 3.63, "Te": 3.63}, "method": "Learned potentials made this structure. NEP89 quenched the two films, and PET-MAD relaxed them, and then, with every mass set to 25 u, melted the middle of the stack at 5000 K, held it at 3200 K for 4.5 ps, cooled it to 1400 K in 9 ps and then to 100 K, and relaxed it. r²SCAN at 500 eV (PAW, Γ point, dipole correction) then relaxed it for up to 12 steps, towards 0.12 eV/Å. Atoms tagged 0 stayed where the potentials put them, and those tagged 2 moved as one body. The undoped stacks' and crystalline oxides' values were calculated beforehand in the DFT code, with the same PAW files. A threshold shift is the vacuum step of a blank, which is the same stack with a layer of HfO₂, less this stack's.", "check_against_measurements": "This method missed its check: for six elements, differences between mean shifts were 0.32 V off, where 0.25 was allowed and predicting no change gives 0.44. That supports a large change's direction, and not its size. The other quantities are unchecked. No measured shift was compared for Ba. No measured shift was compared for Te.", "limits": "There is no silicon channel, gate metal or fixed charge, and the layer was put at the interface by hand. The potentials have no explicit long-range electrostatics. PET-MAD's energies favour large dipoles more than r²SCAN's do, so it probably exaggerates differences between layers. The slab's free faces can set its gap. The melt's height is fixed by an assumed volume for each oxide, which the added thickness mostly repeats.", "note": "This is one small glass. Its step scatters from glass to glass by 0.6 to 1.2 V, depending on the layer, so only the mean of many is a prediction. A state's shares are as the DFT code divides it among the atoms, and another division would give other shares.", "zero_of_the_shifts": "The blank only adds HfO₂ to HfO₂, which should shift nothing, yet its vacuum step lies 0.26 ± 0.05 V from that of the stack with no layer, for an unknown cause. So the zero of these shifts is unsure by about that much, and those from the blank were mostly more negative than the measured ones.", "threshold_shift_of_all_cells_V": {"mean": -1.042, "standard_error": 0.08, "cells": 127, "mean_from_the_stack_with_no_layer": -0.766}, "r2SCAN": {"vacuum_step_hafnia_less_silica_eV": 0.956, "slab_gap_eV": 3.004, "highest_filled_state_shares": {"O": 0.93, "Si": 0.0, "Hf": 0.06, "Te": 0.0, "Ba": 0.01}, "lowest_empty_state_shares": {"O": 0.69, "Si": 0.26, "Hf": 0.0, "Te": 0.01, "Ba": 0.04}, "threshold_shift_V": -1.69, "largest_force_left_eV_per_angstrom": 0.118, "dopants": {"Ba": {"effective_coordination_number": 5.05, "oxygen_bond_angstrom": 2.646, "share_of_its_oxygens_on_Si": 0.2, "share_of_its_oxygens_on_Hf": 0.6}, "Te": {"effective_coordination_number": 3.09, "oxygen_bond_angstrom": 1.897, "share_of_its_oxygens_on_Si": 0.21, "share_of_its_oxygens_on_Hf": 0.5}}, "Si_O_Si_bridges": 46, "oxygens_on_one_Si": 4, "O_O_bonds": 0}, "structure_from_the_learned_potentials": {"cell_angstrom": [10.5, 10.5, 30.0], "elements": "O O Si O O O O O O O Si O O O Si Si O O Si Si O O Si Si O O Si O Si Si O Si Si Si Si Si O Si Si O Si O Si O O O O O Si O O O O O O Si O O O O O O O Si O O Si O O O O O O Hf Hf Hf O O O Hf O O O O O Hf O O O Hf Hf Hf O O O Hf O O O O O Hf O O O O O O O Hf O O O O Hf O Hf O O Hf Hf O O O Hf O O O O O Hf O Hf Hf Hf Hf O Hf O O O Hf O Hf Te Ba O O O Te O O Te Ba Ba Te O O O O O O O Ba", "tags": "10100010110100101111011010000011100011111111101011110000100000100001011122112221211122111112122221211212212122121111121221112222222111121112222111111111111111111111", "positions_angstrom": [[8.444, 8.9, 10.014], [10.096, 2.97, 6.097], [1.145, 9.735, 11.276], [10.276, 7.886, 8.221], [8.275, 9.634, 7.577], [0.673, 5.413, 7.339], [8.354, 4.589, 10.466], [6.567, 9.819, 5.432], [1.114, 6.321, 9.815], [9.37, 2.268, 13.334], [7.968, 6.648, 6.446], [6.205, 6.095, 12.922], [10.433, 0.871, 7.642], [6.603, 4.826, 8.438], [6.492, 7.319, 11.904], [10.237, 1.318, 6.087], [7.039, 3.582, 13.173], [2.191, 2.829, 13.668], [9.833, 1.4, 12.073], [2.335, 5.524, 10.507], [8.426, 7.992, 5.591], [3.402, 2.559, 11.189], [5.875, 4.517, 12.59], [3.906, 7.888, 7.996], [3.44, 6.616, 10.966], [9.047, 0.356, 5.463], [1.273, 0.52, 8.473], [5.052, 3.951, 6.617], [8.095, 9.594, 5.964], [8.754, 8.41, 8.529], [5.806, 4.324, 10.963], [3.812, 8.18, 10.986], [3.067, 2.829, 9.606], [2.573, 0.771, 5.933], [4.541, 2.48, 7.068], [5.128, 10.182, 6.098], [2.652, 9.188, 11.536], [3.004, 3.508, 12.508], [8.884, 9.084, 11.554], [7.833, 8.15, 12.381], [6.89, 5.103, 10.004], [5.218, 8.361, 11.804], [8.258, 3.122, 14.189], [2.83, 4.419, 9.428], [2.013, 4.705, 11.875], [2.347, 10.496, 7.369], [4.226, 2.089, 19.22], [4.578, 6.407, 7.848], [8.831, 3.126, 9.811], [7.592, 2.186, 9.594], [6.732, 6.677, 10.436], [1.91, 3.214, 17.869], [7.896, 7.128, 8.015], [5.435, 1.147, 6.779], [3.135, 2.264, 6.272], [9.962, 4.317, 7.06], [9.92, 2.394, 10.805], [4.354, 2.448, 8.674], [2.32, 7.533, 7.758], [6.473, 6.124, 6.089], [8.878, 5.3, 6.336], [1.109, 0.936, 5.252], [4.116, 8.608, 9.447], [0.96, 6.769, 8.233], [9.624, 3.639, 8.506], [4.681, 8.892, 6.983], [5.628, 5.337, 7.24], [1.851, 1.892, 9.145], [3.78, 10.468, 5.174], [10.458, 8.656, 11.694], [8.867, 4.409, 14.896], [0.997, 9.988, 9.679], [5.712, 5.504, 22.816], [6.967, 2.002, 24.397], [0.316, 5.398, 20.612], [5.693, 2.09, 20.656], [8.435, 5.506, 23.002], [5.712, 2.002, 22.815], [5.675, 0.253, 24.772], [3.322, 0.19, 19.239], [5.673, 7.258, 24.772], [9.707, 0.209, 17.089], [9.611, 1.854, 18.961], [6.661, 3.675, 20.052], [0.42, 3.754, 24.764], [9.551, 7.254, 23.29], [9.715, 6.709, 16.193], [10.223, 7.286, 21.153], [4.365, 3.791, 21.209], [0.781, 1.379, 17.705], [8.526, 10.45, 18.991], [6.969, 9.0, 24.397], [9.734, 0.176, 21.074], [3.187, 2.005, 23.011], [5.715, 8.999, 22.814], [9.549, 3.754, 23.289], [0.421, 0.253, 24.764], [7.613, 6.151, 20.7], [8.437, 9.003, 23.003], [0.85, 2.101, 15.798], [1.492, 1.073, 19.776], [4.299, 7.257, 23.302], [10.225, 8.939, 18.896], [8.116, 7.252, 24.82], [2.861, 3.754, 24.824], [4.623, 7.22, 21.209], [5.673, 3.756, 24.772], [5.965, 7.112, 19.099], [8.114, 3.754, 24.816], [1.712, 9.003, 24.397], [9.542, 3.834, 21.182], [0.419, 7.254, 24.764], [7.623, 8.954, 20.166], [1.468, 3.578, 20.788], [5.759, 5.479, 20.53], [5.02, 1.398, 15.937], [0.052, 2.13, 20.728], [0.463, 5.498, 22.808], [6.92, 1.013, 19.425], [1.713, 5.502, 24.396], [6.968, 5.504, 24.397], [2.396, 9.034, 20.087], [4.627, 0.191, 21.135], [4.776, 9.412, 18.82], [9.55, 0.255, 23.291], [3.184, 9.006, 23.011], [2.86, 0.255, 24.826], [3.185, 5.506, 23.01], [0.46, 2.002, 22.809], [8.116, 0.253, 24.819], [4.301, 0.255, 23.303], [2.009, 5.707, 19.627], [7.937, 7.154, 19.064], [0.567, 9.053, 20.678], [5.629, 8.842, 20.521], [4.301, 3.756, 23.3], [7.656, 5.523, 17.504], [3.007, 3.876, 19.512], [1.434, 4.904, 15.561], [0.462, 8.999, 22.809], [8.433, 2.003, 23.003], [1.714, 2.003, 24.396], [2.859, 7.254, 24.825], [9.916, 8.722, 16.812], [2.314, 3.285, 15.73], [0.137, 6.109, 13.735], [1.527, 8.345, 16.598], [10.336, 9.092, 14.766], [4.388, 4.145, 13.094], [6.326, 0.567, 14.967], [2.389, 0.26, 17.486], [4.534, 4.947, 18.796], [9.44, 5.064, 17.068], [3.42, 7.25, 18.165], [5.934, 0.935, 10.71], [1.762, 9.2, 14.908], [8.722, 0.165, 11.892], [5.828, 0.86, 13.213], [9.795, 5.922, 18.841], [2.17, 7.716, 13.893], [7.58, 2.107, 15.276], [8.057, 8.791, 17.608], [0.773, 0.583, 12.114], [6.178, 3.262, 17.515]]}, "structure_after_r2SCAN": {"cell_angstrom": [10.5, 10.5, 30.0], "elements": "O O Si O O O O O O O Si O O O Si Si O O Si Si O O Si Si O O Si O Si Si O Si Si Si Si Si O Si Si O Si O Si O O O O O Si O O O O O O Si O O O O O O O Si O O Si O O O O O O Hf Hf Hf O O O Hf O O O O O Hf O O O Hf Hf Hf O O O Hf O O O O O Hf O O O O O O O Hf O O O O Hf O Hf O O Hf Hf O O O Hf O O O O O Hf O Hf Hf Hf Hf O Hf O O O Hf O Hf Te Ba O O O Te O O Te Ba Ba Te O O O O O O O Ba", "tags": "10100010110100101111011010000011100011111111101011110000100000100001011122112221211122111112122221211212212122121111121221112222222111121112222111111111111111111111", "positions_angstrom": [[8.416, 8.848, 10.012], [10.096, 2.97, 6.097], [1.123, 9.678, 11.269], [10.276, 7.886, 8.221], [8.275, 9.634, 7.577], [0.673, 5.413, 7.339], [8.312, 4.498, 10.47], [6.567, 9.819, 5.432], [1.098, 6.303, 9.803], [9.268, 2.178, 13.272], [7.968, 6.648, 6.446], [6.184, 5.985, 12.916], [10.433, 0.871, 7.642], [6.603, 4.826, 8.438], [6.464, 7.234, 11.918], [10.237, 1.318, 6.087], [6.897, 3.391, 13.124], [2.064, 2.734, 13.644], [9.799, 1.321, 12.039], [2.295, 5.486, 10.517], [8.426, 7.992, 5.591], [3.359, 2.517, 11.189], [5.794, 4.422, 12.581], [3.906, 7.888, 7.996], [3.422, 6.56, 10.944], [9.047, 0.356, 5.463], [1.273, 0.52, 8.473], [5.052, 3.951, 6.617], [8.095, 9.594, 5.964], [8.754, 8.41, 8.529], [5.751, 4.251, 10.944], [3.793, 8.123, 10.997], [3.062, 2.817, 9.612], [2.573, 0.771, 5.933], [4.541, 2.48, 7.068], [5.128, 10.182, 6.098], [2.623, 9.118, 11.534], [2.907, 3.436, 12.53], [8.862, 9.001, 11.561], [7.8, 8.074, 12.373], [6.856, 5.038, 10.019], [5.191, 8.268, 11.821], [8.101, 2.911, 14.159], [2.812, 4.401, 9.425], [1.952, 4.648, 11.861], [2.347, 10.496, 7.369], [3.89, 1.483, 19.227], [4.578, 6.407, 7.848], [8.808, 3.063, 9.78], [7.575, 2.131, 9.502], [6.704, 6.606, 10.443], [1.638, 2.726, 17.844], [7.896, 7.128, 8.015], [5.435, 1.147, 6.779], [3.135, 2.264, 6.272], [9.962, 4.317, 7.06], [9.887, 2.309, 10.762], [4.354, 2.448, 8.674], [2.32, 7.533, 7.758], [6.473, 6.124, 6.089], [8.878, 5.3, 6.336], [1.109, 0.936, 5.252], [4.111, 8.579, 9.457], [0.96, 6.769, 8.233], [9.624, 3.639, 8.506], [4.681, 8.892, 6.983], [5.628, 5.337, 7.24], [1.848, 1.896, 9.116], [3.78, 10.468, 5.174], [10.441, 8.597, 11.65], [8.678, 4.181, 14.903], [1.018, 9.974, 9.666], [5.314, 4.851, 22.848], [6.569, 1.349, 24.429], [-0.07, 4.749, 20.68], [5.318, 1.468, 20.698], [8.037, 4.853, 23.034], [5.315, 1.349, 22.847], [5.277, -0.4, 24.804], [2.937, -0.396, 19.231], [5.275, 6.606, 24.804], [9.431, -0.315, 17.079], [9.266, 1.282, 18.977], [6.285, 3.065, 20.114], [0.022, 3.101, 24.796], [9.153, 6.601, 23.322], [9.509, 6.178, 16.379], [9.787, 6.629, 21.179], [3.987, 3.143, 21.245], [0.436, 0.919, 17.688], [8.161, 9.88, 19.016], [6.571, 8.348, 24.429], [9.386, -0.456, 21.055], [2.789, 1.352, 23.044], [5.318, 8.346, 22.846], [9.152, 3.101, 23.321], [0.023, -0.4, 24.796], [7.227, 5.579, 20.73], [8.039, 8.35, 23.036], [0.578, 1.747, 15.764], [1.187, 0.669, 19.687], [3.901, 6.604, 23.334], [9.804, 8.279, 18.91], [7.719, 6.599, 24.852], [2.464, 3.101, 24.856], [4.22, 6.596, 21.216], [5.276, 3.103, 24.804], [5.608, 6.515, 19.111], [7.716, 3.101, 24.848], [1.314, 8.35, 24.429], [9.158, 3.179, 21.204], [0.022, 6.601, 24.796], [7.229, 8.384, 20.17], [1.102, 2.978, 20.886], [5.389, 4.874, 20.579], [5.072, 0.697, 15.939], [-0.296, 1.514, 20.763], [0.065, 4.845, 22.84], [6.562, 0.427, 19.444], [1.315, 4.849, 24.428], [6.571, 4.851, 24.429], [1.933, 8.518, 20.094], [4.239, -0.432, 21.141], [4.345, 8.779, 18.842], [9.152, -0.398, 23.323], [2.787, 8.354, 23.043], [2.463, -0.398, 24.858], [2.788, 4.853, 23.042], [0.062, 1.349, 22.842], [7.718, -0.4, 24.851], [3.903, -0.398, 23.335], [1.617, 5.082, 19.685], [7.567, 6.591, 19.112], [0.125, 8.378, 20.716], [5.225, 8.224, 20.542], [3.904, 3.104, 23.332], [7.301, 4.968, 17.46], [2.643, 3.264, 19.606], [1.456, 4.551, 15.76], [0.064, 8.346, 22.841], [8.035, 1.35, 23.035], [1.316, 1.351, 24.428], [2.461, 6.601, 24.857], [9.563, 8.196, 16.828], [2.11, 2.834, 15.845], [0.161, 5.779, 13.99], [1.224, 7.862, 16.596], [10.073, 8.566, 14.763], [4.302, 4.082, 13.09], [6.447, 0.152, 14.89], [2.032, -0.218, 17.44], [4.162, 4.336, 18.863], [9.086, 4.513, 17.125], [3.012, 6.604, 18.181], [5.93, 0.939, 10.783], [1.473, 8.886, 15.025], [8.695, 0.086, 11.867], [5.86, 0.535, 13.187], [9.381, 5.244, 18.917], [2.095, 7.539, 13.935], [7.455, 1.841, 15.204], [7.696, 8.278, 17.587], [0.742, 0.525, 12.098], [5.829, 2.683, 17.599]]}, "run_times": ["melt and quench of 2 cells with the learned potential PET-MAD, 64 runs (164 atoms): 2,436 to 5,922 s each on 4 vCPUs (AMD EPYC, Intel Xeon).", "r²SCAN relaxation, 127 runs (164 atoms): 134 to 1,048 s each on 16 vCPUs (AMD EPYC, Intel Xeon).", "HSE06 single point, 4 runs (164 atoms): 400 to 877 s each on 16 vCPUs (AMD EPYC, Intel Xeon)."]}